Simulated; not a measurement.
{"title": "The residual resistivity of amorphous Ta30Ti45N25", "composition, at.%": {"Ta": 30.0, "Ti": 45.0, "N": 25.0}, "series": ["The residual resistivity of amorphous Ta–Ti–N with Ta:Ti about 2:3", "The residual resistivity of amorphous Ta–Ti–N with about 25 at.% N"], "method": "The Kubo–Greenwood formula, summed by our own script on the levels and velocities of plane-wave PAW DFT in VASP 6.6.1, in r²SCAN, PBEsol and LDA, all on structures that PBEsol relaxed at 520 eV on 2×2×2 k-points. Each method has one self-consistent run on each cell, on 8 other inequivalent k-points, at 400 eV, with a Gaussian smearing of 0.1 eV and the PBE PAW datasets N, Ti_pv and Ta. The runs have no spin, and no moments were tried. A periodic cell conducts perfectly by itself, so each one's conductivity, as a mean over directions, was summed with an added scattering rate η of 0.1 to 0.5 eV (a Lorentzian's half width), and fitted to 1/(ρ + aη) + cη. The result is the cells' mean ρ, and the extrapolation is our own. The atoms are at rest, so it leaves out phonons, as well as grain boundaries, surfaces, spin–orbit coupling and localisation beyond the cell.", "structures found by": "Three glasses of 140 atoms in a cube were quenched on the learned potential PET-MAD-XS, which has no spin, with every mass set to 40 u. Each random packing was held at 4200 K for 4 ps, cooled to 1260 K at a fixed volume, in 20 ps, and then further at zero pressure. The learned potential PET-MAD relaxed its atoms, and PBEsol then relaxed those and its volume. That is a far faster quench than any real one, and a deposited film may be less dense, differently ordered, partly crystalline or of several phases.", "our tests": "We haven't tested the size of the glass's cell, or the speed of its quench.", "lab check": "This method missed its lab check on glasses. r²SCAN (or PBEsol, for one with moments) was off by a factor of 1.5 on average, where our limit for passing is 1.35, against the measured resistivities of 14 amorphous alloys of transition metals with Si, Al or N. It was too low for 12 of them, and sevenfold too low for the richest in Si. It also put two of Ti with Si in the wrong order, among three pairs that differ only in composition. All were of two elements, only one had N, and none had Cu, Ru, Rh, Ir, B, C, O or two transition metals.", "doubts": ["Some of these results are doubtful; see the notes after them."], "results": {"r²SCAN": {"the residual resistivity, in µΩ·cm": 201, "the same from each cell alone, µΩ·cm": [206, 208, 190], "the same from η of 0.2 to 0.6 eV, µΩ·cm": 198, "states at the Fermi level, per eV and atom": 0.65}, "PBEsol": {"the residual resistivity, in µΩ·cm": 185, "the same from each cell alone, µΩ·cm": [190, 187, 177], "the same from η of 0.2 to 0.6 eV, µΩ·cm": 182, "states at the Fermi level, per eV and atom": 0.73}, "LDA": {"the residual resistivity, in µΩ·cm": 180, "the same from each cell alone, µΩ·cm": [185, 182, 174], "the same from η of 0.2 to 0.6 eV, µΩ·cm": 178, "states at the Fermi level, per eV and atom": 0.74}}, "the methods' range, as % of their mean": 11, "each element's rough share of the states at the Fermi level within the atoms' spheres, in r²SCAN, %": {"Ta": 38, "Ti": 60, "N": 2}, "the relaxed cells, in PBEsol": {"density, g/cm³": 9.44, "shortest and typical distance from an atom of the first element to the nearest of the second, Å": {"N–N": [2.5, 2.87], "N–Ta": [2.0, 2.11], "N–Ti": [1.93, 2.02], "Ta–Ta": [2.48, 2.78], "Ta–Ti": [2.49, 2.76], "Ti–Ti": [2.22, 2.71]}}, "the first cell": {"vectors, Å": [[12.494, 0.0, 0.0], [0.0, 12.494, 0.0], [0.0, 0.0, 12.494]], "atoms, Å": [["N", 1.11, 2.38, 7.07], ["N", 9.88, 3.73, 10.54], ["N", 3.24, 10.16, 2.3], ["N", 10.15, 11.88, 1.98], ["N", 7.96, 8.23, 5.34], ["N", 3.41, 7.15, 4.98], ["N", 10.68, 12.34, 10.63], ["N", 7.54, 2.06, 11.12], ["N", 4.66, 6.67, 11.31], ["N", 3.03, 7.37, 1.21], ["N", 12.36, 10.74, 7.24], ["N", 8.63, 10.82, 12.07], ["N", 9.95, 1.58, 7.05], ["N", 1.0, 1.08, 2.95], ["N", 7.26, 10.0, 2.92], ["N", 6.58, 0.57, 7.52], ["N", 5.7, 5.0, 5.53], ["N", 12.15, 10.54, 1.15], ["N", 3.3, 12.13, 5.58], ["N", 1.17, 2.37, 10.6], ["N", 7.81, 0.84, 1.24], ["N", 1.66, 7.48, 8.63], ["N", 6.02, 5.79, 7.88], ["N", 0.04, 6.37, 3.35], ["N", 1.89, 3.6, 1.48], ["N", 2.75, 11.51, 12.21], ["N", 11.28, 2.87, 2.01], ["N", 10.82, 5.24, 1.3], ["N", 8.08, 0.58, 4.83], ["N", 9.86, 8.27, 3.34], ["N", 10.57, 3.59, 4.92], ["N", 7.1, 4.99, 0.01], ["N", 9.67, 7.15, 8.79], ["N", 4.91, 9.55, 12.49], ["N", 10.21, 11.36, 5.7], ["Ti", 5.63, 7.62, 8.46], ["Ti", 0.13, 4.62, 2.2], ["Ti", 10.26, 10.32, 7.42], ["Ti", 4.12, 5.88, 6.7], ["Ti", 9.84, 12.3, 4.0], ["Ti", 0.82, 11.34, 12.34], ["Ti", 5.32, 10.28, 1.88], ["Ti", 5.12, 10.14, 8.89], ["Ti", 11.78, 0.17, 6.5], ["Ti", 11.61, 2.99, 6.84], ["Ti", 9.44, 3.45, 8.44], ["Ti", 2.82, 12.17, 1.76], ["Ti", 10.73, 3.64, 0.09], ["Ti", 11.73, 7.92, 4.62], ["Ti", 1.9, 11.16, 7.04], ["Ti", 10.9, 6.94, 2.25], ["Ti", 7.82, 4.07, 10.84], ["Ti", 6.68, 5.69, 1.88], ["Ti", 3.26, 6.31, 9.42], ["Ti", 12.18, 12.23, 2.31], ["Ti", 12.1, 8.84, 0.17], ["Ti", 3.51, 8.16, 3.01], ["Ti", 11.76, 5.2, 4.84], ["Ti", 1.13, 7.34, 1.89], ["Ti", 5.01, 2.12, 8.02], ["Ti", 4.45, 0.71, 3.97], ["Ti", 7.55, 0.17, 11.85], ["Ti", 7.6, 1.5, 3.12], ["Ti", 1.53, 12.49, 4.49], ["Ti", 9.82, 4.07, 2.9], ["Ti", 4.7, 11.57, 11.76], ["Ti", 9.23, 2.23, 5.36], ["Ti", 10.54, 11.43, 12.46], ["Ti", 0.2, 8.75, 7.63], ["Ti", 9.35, 8.73, 12.09], ["Ti", 8.02, 5.93, 8.53], ["Ti", 12.03, 10.47, 5.13], ["Ti", 7.5, 1.68, 9.01], ["Ti", 7.14, 4.21, 4.23], ["Ti", 1.93, 6.02, 4.17], ["Ti", 1.28, 3.96, 12.07], ["Ti", 8.08, 8.38, 1.86], ["Ti", 2.89, 9.48, 0.44], ["Ti", 6.58, 11.79, 9.14], ["Ti", 5.04, 4.78, 12.08], ["Ti", 3.18, 5.26, 1.82], ["Ti", 4.99, 7.59, 0.75], ["Ti", 2.17, 4.01, 7.99], ["Ti", 11.79, 2.25, 3.86], ["Ti", 9.93, 1.35, 1.48], ["Ti", 4.6, 8.59, 5.88], ["Ti", 6.8, 11.48, 4.29], ["Ti", 9.07, 9.76, 4.67], ["Ti", 0.51, 2.03, 1.29], ["Ti", 9.54, 1.79, 10.99], ["Ti", 3.03, 8.78, 8.04], ["Ti", 2.63, 6.6, 11.95], ["Ti", 4.29, 8.59, 10.75], ["Ti", 2.48, 0.97, 11.53], ["Ti", 8.5, 12.32, 6.65], ["Ti", 6.4, 8.56, 3.95], ["Ti", 8.22, 11.28, 1.7], ["Ti", 6.81, 6.76, 11.33], ["Ta", 8.08, 8.62, 9.31], ["Ta", 5.41, 1.96, 10.99], ["Ta", 6.41, 1.6, 5.66], ["Ta", 5.32, 3.23, 2.61], ["Ta", 1.29, 6.26, 6.96], ["Ta", 5.16, 11.77, 6.64], ["Ta", 2.91, 1.39, 6.47], ["Ta", 2.37, 2.59, 3.26], ["Ta", 6.83, 6.7, 6.13], ["Ta", 6.79, 3.98, 6.99], ["Ta", 4.97, 6.13, 4.0], ["Ta", 5.68, 0.49, 1.4], ["Ta", 2.4, 10.96, 10.11], ["Ta", 9.52, 7.77, 6.8], ["Ta", 1.34, 8.55, 10.42], ["Ta", 9.97, 5.82, 10.42], ["Ta", 4.28, 3.47, 5.22], ["Ta", 8.98, 5.81, 0.51], ["Ta", 12.2, 11.15, 9.34], ["Ta", 1.87, 8.62, 5.28], ["Ta", 3.82, 0.25, 9.16], ["Ta", 1.46, 3.65, 5.49], ["Ta", 6.85, 9.82, 11.65], ["Ta", 11.96, 6.18, 12.21], ["Ta", 10.93, 8.57, 9.81], ["Ta", 12.16, 1.11, 11.41], ["Ta", 7.21, 9.6, 6.82], ["Ta", 1.11, 9.95, 2.7], ["Ta", 11.11, 5.73, 7.83], ["Ta", 5.52, 4.44, 9.35], ["Ta", 10.69, 9.85, 2.43], ["Ta", 9.29, 4.95, 5.96], ["Ta", 8.67, 6.71, 3.96], ["Ta", 3.09, 3.35, 10.2], ["Ta", 7.5, 2.94, 0.71], ["Ta", 3.66, 2.47, 0.79], ["Ta", 1.14, 1.26, 8.79], ["Ta", 0.54, 6.01, 9.69], ["Ta", 3.61, 10.61, 4.29], ["Ta", 11.9, 3.47, 9.91], ["Ta", 9.16, 11.06, 10.0], ["Ta", 10.66, 0.89, 8.79]]}, "notes_on_the_results": {"doubts": ["A glass has some crystalline order, by its bonds' orientations or its Bragg peaks."]}, "run_times": ["melting and quenching, on the learned potential PET-MAD-XS, 3 runs (140 atoms): 803 to 876 s each on 4 vCPUs (Intel Xeon).", "relaxations with the learned potential PET-MAD, and not DFT, 3 runs (140 atoms): 17 to 59 s each on 4 vCPUs (AMD EPYC, Intel Xeon).", "PBEsol relaxation, in VASP, 4 runs (140 atoms): 1,470 to 5,181 s each on 32 vCPUs (AMD EPYC, Intel Xeon).", "r²SCAN single point with optical matrix elements, in VASP, 3 runs (140 atoms): 1,425 to 2,447 s each on 32 vCPUs (AMD EPYC, Intel Xeon).", "PBEsol single point with optical matrix elements, in VASP, 3 runs (140 atoms): 890 to 1,329 s each on 32 vCPUs (AMD EPYC).", "LDA single point with optical matrix elements, in VASP, 3 runs (140 atoms): 1,242 to 1,519 s each on 32 vCPUs (AMD EPYC)."]}